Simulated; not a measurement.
{"formula": "Cr4GeS8", "space_group": "F-43m", "property": "dielectric response", "method": {"name": "r²SCAN finite displacements for the vibrations and the Born charges, by forces and Berry phases, and PBEsol+U (U = 2.8 eV on Cr) perturbation theory for the electronic permittivity, at 0 K, in its magnetic order and averaged over that order's domains", "program": "dft", "known_error": "In our tests on magnetic insulators, nearly all with a U, PBEsol's electronic permittivity on its own structures was typically 17% above the measured one (17 crystals, whose mean errors ran from 5 to 40%), and in CrN, where it stood in as it does here, both permittivities were about 35% above those of one measured film."}, "notes": ["The remaining notes are on the crystal's structure and ground state.", "r²SCAN can choose the wrong magnetic order, or give one to a crystal that really has none."], "caution": "Some of these results are doubtful; see the notes after them.", "structure": {"cell": {"a": 9.866}, "sites": [["Cr", "16e", 0.385, 0.385, 0.385], ["Ge", "4a", 0, 0, 0], ["S", "16e", 0.1333, 0.1333, 0.1333], ["S", "16e", 0.6201, 0.6201, 0.6201]], "relaxed_in": "r²SCAN", "starting_structure": "a calculated one, made by putting other elements into a structure from the Materials Project or the Crystallography Open Database and relaxing it with the learned potential PET-OMat"}, "values": {"static_permittivity": null, "electronic_permittivity": null, "ionic_permittivity": null, "refractive_index": null, "principal_refractive_indices": null, "birefringence": null, "reflectance_below_the_gap": null, "electronic_polarisability_Å3_per_formula_unit": null, "static_permittivity_tensor": null, "electronic_permittivity_tensor": null, "born_charges_e": null, "infrared_active_frequencies_cm-1": null, "permittivity_that_each_adds": null, "other_optical_frequencies_cm-1": null, "highest_polar_longitudinal_frequency_cm-1": null}, "ground_state": {"method": "r²SCAN", "program": "dft", "energy_above_hull_meV_per_atom": 19, "magnetic_order": "antiferromagnetic"}, "notes_on_the_results": {"notes": ["Perturbation theory here doesn't take r²SCAN with spin, so the electronic permittivity is PBEsol+U's, on the same structure. HSE06 gave no electronic permittivity. The response to a field didn't converge with the k-points of our usual mesh, and no finer one was run. So PBEsol stood in for HSE06, with a U of 2.8 eV on Cr. In our tests PBEsol+U's value was 8 to 34% above HSE06's in seven magnets, and 81% in one with a narrow gap, so it doesn't compare well with another crystal's in HSE06.", "The numbers that follow are only as calculated, and are too unsure to count as results. In PBEsol+U the least direct gap is only 0.27 eV, under our limit of 0.3 eV, below which the response to a field may not be converged.", "Electronic permittivity ε∞, with the ions held: 12.53. Well below the gap and above the vibrations, the mean gives a refractive index of 3.540.", "Born charges in e, as means over directions: Cr +2.06 (principal values +1.42, +1.42 and +3.34), Ge +3.09, S1 −1.66 (principal values −2.45, −1.26 and −1.26), S2 −1.18 (principal values −1.49, −1.49 and −0.55).", "Static permittivity, with the ions free and the cell held: 14.5. Of the 2.00 that the ions add to the mean permittivity, 1.38 comes from the vibration at 344 cm⁻¹ (kinetic energy 67% S, 22% Cr and 11% Ge) and 0.45 from that at 298 cm⁻¹ (80% S and 16% Cr). The polar vibrations' mean frequency, weighted by what each adds and taken over inverse squares, is 334 cm⁻¹. That leaves out those under 298 cm⁻¹, which together add only 0.03.", "Optical vibrations at Γ, without the longitudinal shift, in cm⁻¹: 132 (×3), 136* (×3), 187* (×3), 190 (×2), 230 (×3), 251 (×2), 253, 298* (×3), 323 (×2), 326 (×3), 327* (×3), 340, 344* (×3), 367, 384* (×3). Those marked * are infrared-active. The lowest optical vibration's kinetic energy is 61% Cr and 39% S, and the highest one's 54% S and 46% Cr. With the field that a long polar wave brings, the highest frequency in any direction is 387 cm⁻¹.", "A comparison in PBEsol, with a U of 2.8 eV on Cr, on the crystal relaxed again, gave no result. In PBEsol+U the least direct gap is only 0.22 eV, under our limit of 0.3 eV, below which the response to a field may not be converged. That relaxation, and any run in PBEsol with phonons or Berry phases, count in this record's times, but not in its values.", "The remaining notes are on the crystal's structure and ground state.", "In its magnetic order, a distortion strains the crystal by up to 0.8% and shifts atoms by up to 0.04 Å, which is averaged out in the structure that is given.", "Without a U, the gap in r²SCAN of a compound with moments on an open d shell can be several times too narrow."]}, "run_times": {"this_property": ["r²SCAN finite-difference Γ-point phonons with their ground state (26 atoms, 96 k-points, spin-polarised): 12 min on 16 vCPUs (Intel Xeon).", "r²SCAN single point with Berry-phase polarisation, 15 runs (26 atoms, 144 k-points, spin-polarised): 35 s to 2.5 min each on 16 vCPUs, summing to 23 min.", "HSE06 single point (26 atoms, 3×3×3 k-mesh, spin-polarised): 80 s on 16 vCPUs (Intel Xeon).", "HSE06 DFPT permittivity and Born charges with their ground state (26 atoms, 3×3×3 k-mesh, spin-polarised): 34 min on 32 vCPUs (AMD EPYC).", "PBEsol+U single point, 6 runs (26 atoms, 36 k-points, spin-polarised): 22 to 57 s each on 4 vCPUs, summing to 4.4 min.", "PBEsol+U single point, 3 runs (26 atoms, spin-polarised): from 14 s to 20 s (both of those: 96 k-points) on 16 vCPUs, summing to 50 s.", "PBEsol+U search for the lowest filling of the orbitals (26 atoms, 8 k-points, spin-polarised, light settings): 13 s on 4 vCPUs (AMD EPYC).", "PBEsol+U single point with band energies, 4 runs (26 atoms, 96 k-points, spin-polarised): from 13 s (bands at 6 k-points) to 31 s (bands at 40 k-points) on 16 vCPUs, summing to 90 s.", "PBEsol+U DFPT permittivity and Born charges with their ground state (26 atoms, 96 k-points, further k-points of its own for the field's response, spin-polarised): 3.3 min on 16 vCPUs (AMD EPYC).", "PBEsol+U relaxation (26 atoms, 36 k-points, spin-polarised, 6 steps): 18 s on 16 vCPUs (AMD EPYC).", "Together these used 30 vCPU-hours."]}}